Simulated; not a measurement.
{"stack_from_the_bottom_up": "Al3Sc(111) | C54 TiSi2(001)", "subject": "The electrical resistance and the adhesion of a clean, sharp join of two conductors, as at the floor of a via in a chip's wiring.", "series": ["Sharp joins with Al3Sc(111) (what changes is the other conductor, and with it the match of the lattices)", "Sharp joins with C54 TiSi2(001) (what changes is the other conductor, and with it the match of the lattices)"], "method": {"structure": "Plane-wave PAW r²SCAN in our DFT code, at 0 K, with a smooth cutoff centred on 450 eV and no spin–orbit coupling. The slab has 120 atoms and 83 Å², with vacuum beyond it and a dipole correction. Its crystals share one plane lattice, at which each bulk was relaxed along the normal. Each lead's outer planes keep that bulk's spacing, and the upper ones move as one block. The rest was relaxed with 12 k-points in the plane and 0.2 eV of Gaussian smearing, without spin.", "search": "The learned potentials PET-MAD-XS and PET-MAD proposed forms, in 360 relaxations and short anneals. Those varied each crystal's translation and twin, and the number of each lead's atoms at its face (by whole formula units), which come from or go to its bulk. 2 of 2 independent searches ended within 0.01 J/m² of PET-MAD's lowest. r²SCAN relaxed 2 forms, and the lowest that kept both leads' crystals whole is given. The faces, their terminations and orientation, and the repeat were chosen, and not searched. The interfaces were kept sharp, so mixing and reaction weren't tried.", "resistance": "Landauer transmission at zero bias between two semi-infinite perfect crystals, from plane-wave PAW DFT in our DFT code, in r²SCAN, PBEsol and LAK (the meta-GGA of Lebeda, Aschebrock and Kümmel), all on one structure. The junction's potential comes from a slab of 240 atoms, with about 15 Å or more of each crystal, k-points that span 38 Å or more, a Gaussian smearing of 0.1 eV and no search for lower electronic states. Each crystal's potential comes from a bulk run of its own. The plane waves fade out smoothly around 360 eV in r²SCAN, 330 eV in PBEsol and 570 eV in LAK. The conductance per area, G, is averaged over the electrons' energies at 300 K, with the atoms at rest, and is summed over 74 inequivalent k-points in r²SCAN, on a fixed mesh of 12×12. With G₁ and G₂ the perfect crystals' ballistic conductances, the specific resistance is 1/G − (1/G₁ + 1/G₂)/2, a formula that takes the arriving electrons' directions to be randomised. 1 fΩ m² is 10⁻¹⁵ Ω m².", "adhesion": "The work of adhesion parts two materials. A bare lead is left with a perfect, pure face, for which any atoms come from or go to its bulk. Each half keeps the stack's plane lattice, and was shaken and relaxed by r²SCAN, with no search for reconstructions. The energies are single points with 22 k-points and 0.15 eV of smearing, extrapolated to none, each with a search for lower electronic states, which tries other magnetic orders in r²SCAN only. PBEsol and RPBE use r²SCAN's structures, scaled evenly to their own mean volume of the two leads."}, "checks_and_errors": {"resistance": "This method missed its lab check. On sharp joins of 27 pairs of elemental metals, the main method differed from the resistances measured in cold, mostly sputtered multilayers by a factor of 1.8 on average, with 16 too high, and several off by over threefold. A magnet counted by a quarter of the sum of its two spins' resistances. Without the 4 pairs that mix most in those samples the mean factor was 1.6. Where two pairs' measurements differ by over 75%, it ordered them rightly 83% of the time. Through a layer of h-BN it was many orders of magnitude under the one measurement, whose transferred sheet may not have been in clean contact. We found no usable measurement for a conducting liner, a residue or a compound's join. As a second code, SIESTA with TBtrans repeated 88 of our smaller junctions in PBEsol, on the same structures and by the same formula. Of those, 53 had a liner or residue, and 81 were drawn at random. It gave no result on 2 more. It hadn't finished 2 more. Our DFT code's whole resistance differed from SIESTA's by a median 1.9%, and by at most 17%.", "adhesion": "Works of adhesion missed our lab check, on 12 similar pairs, nearly all with Cu. Clean cells at 0 K differed from the measurements, most of which were made hot, by 99% of their size on average (10 too high).", "our_tests_of_these_stacks": "In 12 stacks, longer leads with refined k-points moved the resistance by under 4%, but by 9% through graphene. In eight, denser k-points moved the work by under 1%. Relaxing 4 Å more of each lead moved the work by up to 3%, and the resistance by up to 4% in six joins and by 5, 9 and 21% through three crystalline films. In 12 joins drawn at random, a search of twice the effort from another seed found a form over 0.01 J/m² lower once, by 0.02 J/m². Another orientation can change both values far more. ", "limits": "A real join is often rough, mixed or contaminated. A small repeat has no widely spaced misfit dislocations, and fixes the crystals' orientation and strain."}, "layers_in_r²SCAN": {"lower Al3Sc": {"crystal": "L12", "surface_cells": 3, "principal_strains_in_the_plane_percent": [-2.3, -2.5], "strain_along_the_normal_percent": 0.9}, "upper TiSi2": {"crystal": "C54", "axes_of_its_indices_A": [4.8, 8.2, 8.5], "surface_cells": 4, "principal_strains_in_the_plane_percent": [2.7, 2.4], "strain_along_the_normal_percent": -0.6, "least_angle_between_its_closest_rows_and_those_of_the_crystal_below_deg": 0}, "atoms_added_to_the_lower_and_the_upper_lead's_perfect_face": [0, 0]}, "resistance": {"by_method": {"r²SCAN": {"specific_resistance_fOhm_m2": 1.96, "conductance_per_fOhm_m2": 0.2594, "perfect_crystal's_ballistic_conductance_per_fOhm_m2": {"lower Al3Sc": 0.55, "upper TiSi2": 0.508}, "percent_of_channels_reflected": {"lower Al3Sc": 52.8, "upper TiSi2": 49.0}, "percent_that_must_reflect_for_want_of_a_channel_at_the_same_wavevector_of_this_cell": {"lower Al3Sc": 16.0, "upper TiSi2": 10.0}, "change_in_the_resistance_on_every_other_k_point_percent": -2.9}, "PBEsol": {"specific_resistance_fOhm_m2": 1.97, "conductance_per_fOhm_m2": 0.2592, "perfect_crystal's_ballistic_conductance_per_fOhm_m2": {"lower Al3Sc": 0.552, "upper TiSi2": 0.51}, "percent_of_channels_reflected": {"lower Al3Sc": 53.1, "upper TiSi2": 49.2}, "percent_that_must_reflect_for_want_of_a_channel_at_the_same_wavevector_of_this_cell": {"lower Al3Sc": 17.0, "upper TiSi2": 10.0}, "change_in_the_resistance_on_every_other_k_point_percent": -2.6}, "LAK": {"specific_resistance_fOhm_m2": 1.96, "conductance_per_fOhm_m2": 0.26, "perfect_crystal's_ballistic_conductance_per_fOhm_m2": {"lower Al3Sc": 0.551, "upper TiSi2": 0.512}, "percent_of_channels_reflected": {"lower Al3Sc": 52.8, "upper TiSi2": 49.2}, "percent_that_must_reflect_for_want_of_a_channel_at_the_same_wavevector_of_this_cell": {"lower Al3Sc": 16.0, "upper TiSi2": 10.0}, "change_in_the_resistance_on_every_other_k_point_percent": -4.2}}, "range_across_methods_as_percent_of_their_mean": 0.6, "what_it_adds_to_a_via_of_10_by_10_nm_in_r²SCAN_ohm": 19.6, "specific_resistance_if_the_join_scattered_every_electron_at_random_from_r²SCAN's_leads_fOhm_m2": 1.89}, "adhesion": {"lower Al3Sc | upper TiSi2": {"work_of_adhesion_J_m2": {"r²SCAN": 2.52, "PBEsol": 2.76, "RPBE": 2.12}, "work_functions_of_the_parted_faces_in_r²SCAN_eV": {"lower half": 4.34, "upper half": 3.68}}}, "other_low_forms": [{"r²SCAN_energy_over_the_given_form_J_m2": 0.014, "r²SCAN_specific_resistance_fOhm_m2": 1.78}], "with_copper_for_comparison": {"Cu(111) | Al3Sc(111)": {"specific_resistance_fOhm_m2": {"r²SCAN": 1.59, "PBEsol": 1.6, "LAK": 1.6}, "work_of_adhesion_J_m2": {"r²SCAN": 2.57, "PBEsol": 2.73, "RPBE": 1.98}}, "Cu(111) | C54 TiSi2(001)": {"specific_resistance_fOhm_m2": {"r²SCAN": 1.87, "PBEsol": 1.87, "LAK": 1.88}, "work_of_adhesion_J_m2": {"r²SCAN": 2.52, "PBEsol": 2.77, "RPBE": 1.93}}}, "bonds_and_charges_in_r²SCAN": {"lower Al3Sc | upper TiSi2": {"spacing_of_the_two_first_layers_A": 2.25, "their_ranges_of_heights_A": [0.2, 0.23], "pairs_of_the_two_materials": {"Al-Si": {"shortest_A": 2.62, "within_2.78_A": {"per_nm2": 16.9, "mean_A": 2.7}}, "Al-Ti": {"shortest_A": 2.74, "within_3.19_A": {"per_nm2": 10.9, "mean_A": 2.78}}, "Sc-Si": {"shortest_A": 2.77, "within_3.07_A": {"per_nm2": 7.3, "mean_A": 2.81}}, "Sc-Ti": {"shortest_A": 2.96, "within_3.48_A": {"per_nm2": 3.6, "mean_A": 2.97}}}, "atoms_at_the_interface": {"lower Al3Sc": {"Al": {"atoms": 9, "mean_bader_charge_e": 0.02}, "Sc": {"atoms": 3, "mean_bader_charge_e": 1.26}}, "upper TiSi2": {"Ti": {"atoms": 4, "mean_bader_charge_e": 1.16}, "Si": {"atoms": 8, "mean_bader_charge_e": -1.04}}}}, "the leads' deeper relaxed planes": {"lower Al3Sc": {"Al": {"atoms": 18, "mean_bader_charge_e": -0.44}, "Sc": {"atoms": 6, "mean_bader_charge_e": 1.25}}, "upper TiSi2": {"Ti": {"atoms": 8, "mean_bader_charge_e": 1.27}, "Si": {"atoms": 16, "mean_bader_charge_e": -0.63}}}, "net_bader_charge_e_per_nm2": {"lower Al3Sc": 4.5, "upper TiSi2": -4.5}}, "structure": {"about": "The relaxed slab. Its first 24 atoms and its next 24 are perfect crystal, which the lower and the upper lead continue.", "cell_A": [[9.7838, 0.0, 0.0], [-4.8919, 8.4484, 0.0], [0.0, 0.0, 34.0]], "atoms_A": [["Al", -1.63, 5.632, 8.88], ["Al", 3.262, 2.816, 8.88], ["Al", 8.154, 0.0, 8.88], ["Al", 0.816, 1.408, 8.88], ["Al", 0.816, 7.04, 8.88], ["Al", 5.708, 4.224, 8.88], ["Al", 0.816, 4.224, 8.88], ["Al", 5.708, 1.408, 8.88], ["Al", -4.076, 7.04, 8.88], ["Sc", -1.63, 2.816, 8.88], ["Sc", 3.262, 0.0, 8.88], ["Sc", 3.262, 5.632, 8.88], ["Al", 1.631, 0.0, 6.5], ["Al", 1.631, 5.632, 6.5], ["Al", 6.523, 2.816, 6.5], ["Al", -0.815, 4.224, 6.5], ["Al", 4.077, 1.408, 6.5], ["Al", 4.077, 7.04, 6.5], ["Al", -0.815, 7.04, 6.5], ["Al", 4.077, 4.224, 6.5], ["Al", -0.815, 1.408, 6.5], ["Sc", -3.261, 5.632, 6.5], ["Sc", 1.631, 2.816, 6.5], ["Sc", 6.523, 0.0, 6.5], ["Ti", 3.683, 4.967, 24.726], ["Ti", -1.209, 4.967, 24.726], ["Ti", 1.237, 0.743, 24.726], ["Ti", 6.129, 0.743, 24.726], ["Si", 1.237, 6.345, 24.726], ["Si", -3.655, 6.345, 24.726], ["Si", -1.209, 2.12, 24.726], ["Si", 3.683, 2.12, 24.726], ["Si", 1.237, 3.59, 24.726], ["Si", 6.129, 3.59, 24.726], ["Si", 3.683, 7.814, 24.726], ["Si", -1.209, 7.814, 24.726], ["Ti", 2.46, 7.079, 26.843], ["Ti", -2.432, 7.079, 26.843], ["Ti", 0.014, 2.855, 26.843], ["Ti", 4.906, 2.855, 26.843], ["Si", 0.014, 5.702, 26.843], ["Si", 4.906, 5.702, 26.843], ["Si", 7.352, 1.477, 26.843], ["Si", 2.46, 1.477, 26.843], ["Si", 2.46, 4.232, 26.843], ["Si", -2.432, 4.232, 26.843], ["Si", 0.014, 0.008, 26.843], ["Si", 4.906, 0.008, 26.843], ["Al", -1.634, 5.678, 16.156], ["Al", 3.26, 2.818, 16.027], ["Al", 3.269, 8.414, 16.158], ["Al", 0.775, 1.401, 16.17], ["Al", 0.825, 6.993, 16.185], ["Al", 5.721, 4.244, 16.023], ["Al", 0.779, 4.203, 16.149], ["Al", 5.704, 1.418, 16.023], ["Al", -4.027, 7.064, 16.158], ["Sc", 8.073, 2.819, 15.986], ["Sc", 3.309, 0.075, 15.99], ["Sc", 3.309, 5.564, 16.021], ["Al", 1.632, -0.004, 13.673], ["Al", 1.631, 5.628, 13.675], ["Al", 6.522, 2.818, 13.623], ["Al", -0.814, 4.224, 13.67], ["Al", 4.08, 1.413, 13.632], ["Al", 4.075, 7.041, 13.68], ["Al", -0.819, 7.035, 13.675], ["Al", 4.077, 4.228, 13.629], ["Al", -0.814, 1.402, 13.671], ["Sc", -3.263, 5.628, 13.638], ["Sc", 1.632, 2.815, 13.671], ["Sc", 6.521, 0.0, 13.681], ["Al", -0.006, 2.814, 11.273], ["Al", 4.89, -0.001, 11.267], ["Al", 4.883, 5.633, 11.261], ["Al", -2.444, 7.044, 11.268], ["Al", 2.448, 4.229, 11.265], ["Al", 7.34, 1.41, 11.263], ["Al", 2.446, 1.406, 11.265], ["Al", 2.448, 7.035, 11.274], ["Al", -2.442, 4.218, 11.257], ["Sc", 0.0, -0.003, 11.304], ["Sc", -0.002, 5.632, 11.304], ["Sc", 4.891, 2.817, 11.266], ["Ti", -2.426, 7.089, 18.442], ["Ti", 2.444, 7.007, 18.461], ["Ti", 4.885, 2.812, 18.234], ["Ti", -0.042, 2.808, 18.447], ["Si", 4.925, 5.711, 18.27], ["Si", -0.058, 5.659, 18.421], ["Si", 2.36, 1.55, 18.263], ["Si", 7.329, 1.368, 18.258], ["Si", -2.405, 4.267, 18.26], ["Si", 2.386, 4.186, 18.257], ["Si", 5.06, -0.004, 18.268], ["Si", 0.063, -0.001, 18.415], ["Ti", 6.14, 4.988, 20.432], ["Ti", 1.25, 4.958, 20.484], ["Ti", 3.679, 0.731, 20.405], ["Ti", 8.559, 0.753, 20.481], ["Si", 3.711, 6.313, 20.508], ["Si", -1.201, 6.352, 20.521], ["Si", 1.224, 2.11, 20.496], ["Si", 6.129, 2.113, 20.41], ["Si", 3.687, 3.593, 20.403], ["Si", -1.239, 3.611, 20.487], ["Si", -3.65, 7.81, 20.521], ["Si", 1.236, 7.817, 20.508], ["Ti", 4.909, 7.071, 22.618], ["Ti", 0.016, 7.082, 22.618], ["Ti", 2.47, 2.865, 22.581], ["Ti", 7.334, 2.846, 22.594], ["Si", 2.464, 5.717, 22.601], ["Si", -2.436, 5.705, 22.596], ["Si", 0.013, 1.487, 22.599], ["Si", 4.899, 1.504, 22.557], ["Si", 4.902, 4.206, 22.563], ["Si", 0.012, 4.219, 22.593], ["Si", 2.47, 0.016, 22.586], ["Si", 7.356, -0.008, 22.603]]}, "run_times": ["r²SCAN relaxation of a bulk crystal, in our DFT code, 2 runs (4 to 6 atoms): 8 to 24 s each on 16 vCPUs (AMD EPYC).", "r²SCAN relaxation of the bulk crystals on their common plane lattice, in our DFT code (4 atoms): 194 s on 16 vCPUs (Intel Xeon).", "search for the stack's forms with the learned potentials PET-MAD-XS and PET-MAD, 2 runs (120 atoms): 360 to 406 s each on 16 vCPUs (AMD EPYC, Intel Xeon).", "r²SCAN relaxation of the stack, in our DFT code, 2 runs (120 atoms): 275 to 901 s each on 16 vCPUs (Intel Xeon).", "r²SCAN single point, in our DFT code, 2 runs (120 atoms): 43 to 45 s each on one H100.", "r²SCAN relaxation of one of the parted halves, in our DFT code, 2 runs (60 atoms): 122 to 433 s each on 16 vCPUs (Intel Xeon).", "r²SCAN single point, in our DFT code, 2 runs (60 atoms): 375 to 488 s each on 16 vCPUs (AMD EPYC).", "PBEsol relaxation of a bulk crystal, in our DFT code, 2 runs (4 to 6 atoms): 8 to 32 s each on 16 vCPUs (AMD EPYC).", "PBEsol single point, in our DFT code, 2 runs (60 atoms): 285 to 398 s each on 16 vCPUs (Intel Xeon).", "RPBE relaxation of a bulk crystal, in our DFT code, 2 runs (4 to 6 atoms): 12 to 37 s each on 16 vCPUs (AMD EPYC).", "RPBE single point, in our DFT code, 2 runs (60 atoms): 354 to 633 s each on 16 vCPUs (Intel Xeon).", "PBEsol single point, in our DFT code (120 atoms): 25 s on one H100.", "RPBE single point, in our DFT code (120 atoms): 26 s on one H100.", "r²SCAN transmission in our DFT code, 2 runs (240 atoms): 75 to 90 s each on one H100.", "PBEsol transmission in our DFT code (240 atoms): 96 s on one H100.", "LAK transmission in our DFT code (240 atoms): 135 s on one H100."]}